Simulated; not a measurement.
{"formula": "Sr3CaIrO6", "space_group": "R-3c", "property": "vacancy", "of": {"defect": "O vacancy", "charge": 0}, "method": {"name": "r²SCAN supercell, relaxed in a fixed cell", "program": "dft", "known_error": "In 25 pure metals the vacancy's energy was 0.3 eV from the measured one on average and up to 1.1 eV off, and O's in twelve oxides 0.8 eV and up to 1.9; no alloy or metallic compound was checked, and of magnetic compounds only two oxides, whose O vacancies were 0.3 and 0.9 eV too high."}, "notes": ["It is in a ferromagnetic supercell of 88 atoms that repeats every 11.5 Å.", "In the compound the chemical potential of O is at most its element's, and wherever it is lower, the vacancy costs less by as much.", "Only the neutral defect was calculated, though in a crystal with a gap a charged one may cost less.", "The values leave out spin–orbit coupling.", "The remaining notes are on the crystal's structure and ground state.", "The magnetic orders were compared without spin–orbit coupling, which is strong on Ir, and can change which is lowest.", "r²SCAN can choose the wrong magnetic order, or give one to a crystal that really has none."], "caution": "The crystal's structure or ground state is in some doubt; see the notes after the results.", "values": {"formation_energy_with_its_atom_put_in_its_element_eV": 4.25, "the_same_with_no_atom_moved_eV": 4.92, "element_as": "O₂ molecules", "change_of_net_moment_muB": 0.0}, "structure": {"cell": {"a": 9.743, "c": 11.459}, "sites": [["Sr", "18e", 0.3639, 0, 0.25], ["Ca", "6a", 0, 0, 0.25], ["Ir", "6b", 0, 0, 0], ["O", "36f", 0.0239, 0.1798, 0.3946]], "relaxed_in": "r²SCAN", "starting_structure": "a calculated one from the Materials Project"}, "ground_state": {"method": "r²SCAN", "program": "dft", "energy_above_hull_meV_per_atom": 0, "magnetic_order": "ferromagnetic"}, "notes_on_the_results": {"notes": ["A magnetic order or a slight distortion makes its O atoms unlike, and this is the cheapest that was calculated.", "Relaxing moves the nearest atoms: 1 Ir by 0.11 Å inwards; 1 Ca by 0.10 Å outwards.", "The crystal's gap in r²SCAN is 0.14 eV, and the vacancy leaves no level deep in it, and no free electrons or holes. Its filled levels lie in the valence band or near it, so any electrons that it frees lie that low, which doesn't rule out a deep donor.", "The vacancy is set against the supercell relaxed without it, which lies 0.03 eV above the undistorted crystal. A learned potential (PET-OMat) gave DFT its first guesses, and found no other low minimum by pushing the atoms around this vacancy. Also relaxed: another O, 0.04 eV higher (its largest move is O's 0.16 Å and its highest filled level lies about 0.0 eV above the valence band); a third O, 0.06 eV higher (its largest move is O's 0.18 Å and its highest filled level lies about 0.1 eV above the valence band).", "The remaining notes are on the crystal's structure and ground state.", "A distortion to a lower symmetry strains the crystal by up to 0.8% and shifts atoms by up to 0.03 Å, which is averaged out in the structure that is given.", "Without a U, the gap in r²SCAN of a compound with moments on an open d shell can be several times too narrow."]}, "run_times": {"this_property": ["The learned potential PET-OMat, relaxations of a supercell with a vacancy (87 atoms, 3 defect positions): 96 s on 16 vCPUs (AMD EPYC).", "r²SCAN relaxation in a fixed cell, 4 runs (8 k-points, spin-polarised): from 2.5 min (87 atoms, 8 steps) to 7.7 min (87 atoms, 19 steps) on 16 vCPUs (AMD EPYC), summing to 16 min.", "r²SCAN single point, 16 runs (spin-polarised): from 23 s (22 atoms, 144 k-points) to 6.0 min (87 atoms, 36 k-points) on 16 vCPUs (AMD EPYC), summing to 35 min.", "r²SCAN single point (22 atoms, 32 k-points, spin-polarised): 27 s on 4 vCPUs (AMD EPYC).", "Together these used 14 vCPU-hours.", "Its runs, timed or not, include those on the perfect crystal, but not any shared ones behind its element's energy."]}}